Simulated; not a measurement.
{"formula": "CrTiF6", "space_group": "I4/mmm", "property": "magnetocrystalline anisotropy and orbital moments", "method": {"name": "r²SCAN with spin–orbit coupling, in the projected form, by second variation", "program": "dft", "known_error": "Our tests hardly cover such a crystal, and so don't give its error. r²SCAN has no unique form for spins that can tilt. On 60 random magnets with small cells, in the DFT code but with older PAW data and coarser k-meshes, the spin–orbit part in its multicollinear form, which we trust less, differed from the projected form's by a median of 21%, and had the other sign for 6. In the projected form, second variation came within 10% of self-consistent runs for 56 of the 58 of those that had both."}, "notes": ["These values belong to the calculated collinear order, which may well not be the real one, and another order would have others.", "None of the insulators with first-row d³ or high-spin d⁵ ions that we set against measurement had a measured anisotropy over 0.3 meV per magnetic atom. Where the calculated one was larger, PBE and r²SCAN have differed by as much as a factor of two or three.", "The anisotropy is for 0 K, and includes the dipolar energy. We haven't tested the orbital moments against measurements.", "The remaining notes are on the crystal's structure and ground state.", "In our tests on five chlorides and bromides, the gap in r²SCAN with a U was up to 1.5 eV too narrow. We have tested no fluoride, whose gap may be several eV too narrow.", "r²SCAN+U can choose the wrong magnetic order, or give one to a crystal that really has none."], "caution": "Some of these results are doubtful; see the notes after them.", "structure": {"cell": {"a": 5.491, "c": 8.235}, "sites": [["Cr", "2a", 0, 0, 0], ["Ti", "2b", 0, 0, 0.5], ["F", "4e", 0, 0, 0.2755], ["F", "8h", 0.2563, 0.2563, 0]], "relaxed_in": "r²SCAN+U (U = 1 eV on Cr and 1.4 eV on Ti)", "starting_structure": "a calculated one, made by putting other elements into a structure from the Materials Project or the Crystallography Open Database and relaxing it with the learned potential PET-OMat"}, "values": {"anisotropy_constant_MJ_per_m3": 0.63, "anisotropy_energy_meV_per_magnetic_atom": 0.49, "easy_axis": "c", "hard_axis": "[1 −1 0]", "direction_is_clear_of_the_known_error": null, "orbital_moments_μB": {"spins along c": {"Cr": -0.037, "Ti": -0.001}, "spins along [110]": {"Cr": -0.016, "Ti": -0.003}}}, "ground_state": {"method": "r²SCAN+U", "program": "dft", "energy_above_hull_meV_per_atom": 78, "magnetic_order": "antiferromagnetic"}, "notes_on_the_results": {"notes": ["In the calculated order, spins are opposed in all of the Cr–Cr pairs at 5.49 Å and in half at 5.66 Å. The real crystal's pattern can be another.", "These values may be far off, even in sign, since it is an insulator whose Cr has 4 of one spin's d orbitals, and none of the other's, over 80% full.", "Spin–orbit coupling is added to the collinear state by second variation. In r²SCAN the spin moments within atomic spheres are Cr ±3.07, Ti ±0.06 μB. This calculation leaves out the U, so its moments and gap differ from the ground state's. Without spin–orbit coupling, and on a rough k-mesh, the gap is about 0.1 eV.", "The easiest direction comes out as c. Spins along [110] cost 0.49 meV per magnetic atom more, and along [1 −1 0], the hardest, 0.51. The barrier between the first two is K = 0.63 MJ/m³, to within about 0.02 from the k-points and their smearing. The order has less symmetry than the crystal, and this is for the domain whose spins are reversed by the shortest step along [1 −1 1] and kept by that along [111].", "In meV per magnetic atom, the energy along [110] less that along c is made of +0.49 from spin–orbit coupling in second variation and +0.00 from the dipolar fields between the atoms (without a sample's shape). Half the change in each element's spin–orbit energy is Cr +0.46, Ti +0.04, F −0.01. That splits what two elements cause together equally between them, and would add up to the first part if second order were exact.", "Orbital moments are means over a site's atoms, projected on orthogonalised (Löwdin) atomic orbitals, in second variation, and positive where parallel to the atom's spin.", "The dipolar part is summed over the spin density of the run without spin–orbit coupling. It leaves out each atom's field on itself, taking an atom to be all the points that lie nearest to it. With touching spheres as the atoms, it would be +0.02 meV per magnetic atom, in place of +0.00.", "In its projected form, r²SCAN sees the spin density only along the direction that is being tested, so a tilt of the spins away from that direction has no exchange field.", "The finest k-mesh has 1,960 points, with a smearing of 0.1 eV. The directions are compared by their free energies at that smearing. The PAW data and the cutoff, of 627 eV, are the defaults of the DFT code.", "The remaining notes are on the crystal's structure and ground state.", "The crystal lies 78 meV per atom above another structure of this formula, one from our own calculations in space group P-1."]}, "run_times": {"this_property": ["r²SCAN single point, 2 runs (16 atoms, spin-polarised): 13 s (64 k-points) and 19 s (245 k-points) on 8 vCPUs (Intel Xeon).", "NumPy and SciPy, dipolar sum over the spin density: 6 s on 8 vCPUs (Intel Xeon).", "r²SCAN single point with force-theorem magnetic anisotropy, continued from the converged state (16 atoms, 245 k-points, 1,960-point k-mesh for the non-self-consistent bands, spin-polarised): 3.8 min on 8 vCPUs (Intel Xeon).", "Together these used 36 vCPU-minutes."]}}